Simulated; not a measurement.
{"material": "La₀.₅Bi₀.₅AlO₃/LaAl₀.₇₅Lu₀.₂₅O₃ on LaAl₀.₇₅Lu₀.₂₅O₃(001)", "family": "junctions of perovskite oxides", "design": {"substrate": "LaAl0.75Lu0.25O3", "face": "001", "first": "La0.5Bi0.5AlO3", "second": "LaAl0.75Lu0.25O3"}, "junction": "La₀.₅Bi₀.₅AlO₃/LaAl₀.₇₅Lu₀.₂₅O₃ on LaAl₀.₇₅Lu₀.₂₅O₃(001)", "structure": "perovskite", "substrate": "LaAl₀.₇₅Lu₀.₂₅O₃", "face": "(001)", "method": {"program": "dft", "version": "0.2.0 for most permittivities and relaxations of superlattices for the spin–orbit shift of a valence edge with Lu 4f", "settings": "PAW at 520 eV. Each layer is relaxed in r²SCAN as a strained bulk crystal. Its band edges are those of a dielectric-dependent hybrid, which is PBE0 with its share of exact exchange set once to the inverse of the layer's electronic permittivity in r²SCAN. r²SCAN adds the shifts from a finer k-mesh and from spin–orbit coupling. The potentials at the atoms of an r²SCAN superlattice line up the two layers, whose middles are held while the interfaces relax, and the barriers are the mean of its two interfaces'. Its mesh is 2×2×2 wherever r²SCAN's shifts on that are within 0.02 eV of those on the hybrids' usual mesh."}, "check_against_measurements": {"summary": "The barrier for holes was compared with five measured junctions (Schafranek et al., 2011; Treske et al., 2015; Baniecki et al., 2017; Kim et al., 2019; Hoffmann et al., 2026), which are too few for a verdict. Two of the five are photoemission values that their authors think 0.3 and 0.4 eV too small, and two more junctions were left out since laboratories disagree. Its mean error was 0.58 eV in a value, more than the measured values' mean size of 0.34 eV, and 0.43 eV in a change between two junctions, which beats predicting no change (0.73 eV) only through one of the five. Two barriers calculated as 1.1 eV were measured as 0.16 and 0.30 eV, and one calculated as −0.54 eV as 0.15 eV. HSE06, which hadn't been chosen beforehand, did better on the same five, with 0.37 eV in a value and 0.16 eV in a change. The barrier for electrons did worse than predicting no change, with a mean error of 1.2 eV on six junctions, whose values were derived from valence offsets and gaps, or from tunnelling fits that their authors call underestimates (Kim et al., 2017 and 2019; Cho et al., 2021). Alloys and the gaps are unchecked.", "properties": {"barrier for holes": {"bar": "missed, with too few cases, an error in a change of 0.43 eV, against a bar of 0.35 and 0.73 for predicting no change, and an error in a value of 0.58 eV, against a bar of 0.17", "least_change_taken_as_resolved": "0.75 eV"}}, "failed": {"barrier for electrons": "an error in a change of 0.83 eV, against a bar of 0.13 and 0.27 for predicting no change"}}, "warnings": "An alloy is one small ordered cell, the interfaces are undoped, and the atoms don't vibrate. Whether a layer could be grown, or would relax its strain, separate or take another structure, is untested. Each bulk layer keeps a centre of inversion, so a ferroelectric is calculated unpolarised. The superlattice's free planes can polarise. In five junctions with a titanate, barring their moves in the plane changed the r²SCAN line-up by up to 0.05 eV. Relaxed in the DFT code's r²SCAN, eleven alloys' lattice constants lay from 0.1% below to 0.8% above the interpolated ones, so an alloy's strains can be out by that much. Two B cations in equal amounts are in rock-salt order, whose gap may be far from a random alloy's. The layers share an AO plane at one interface and a BO₂ plane at the other, and the barriers are the mean of the two. Those planes leave no charge even where the cations' valences differ, so any electron gas is left out.", "definitions": "The barrier for electrons is the second layer's conduction edge less the first's, and that for holes is the first's valence edge less the second's. Of the four methods, the last is the result. The substrate only sets the lattice in the plane. Strain is positive under tension, against a lattice that in an alloy is interpolated linearly between calculated ones.", "barriers_from_the_first_layer_into_the_second_eV": {"r²SCAN": {"electrons": 0.487, "holes": -0.24}, "HSE06": {"electrons": 0.676, "holes": 0.057}, "dielectric-dependent hybrid": {"electrons": 0.751, "holes": 0.165}, "that hybrid with spin–orbit coupling": {"electrons": 1.43, "holes": 0.117}}, "calculated_alignment": "straddling (type I)", "layers": [{"material": "La₀.₅Bi₀.₅AlO₃", "is_an_ordered_model_of_an_alloy": true, "strains_along_the_cell_vectors_in_the_plane_percent": [2.71, 2.71], "principal_strains_in_the_plane_percent": [2.71, 2.71], "strain_along_the_growth_percent": -1.67, "mean_bonds_A": {"Al–O": 1.927}, "mean_B_O_B_angles_degrees": {"in the plane": 168.3, "across the plane": 170.2}, "electronic_permittivity_r2scan": 4.93, "share_of_exact_exchange": 0.203, "orbitals_of_the_edges_r2scan": {"valence": {"O 2p": 0.949, "La 5d": 0.015, "La 4f": 0.008, "Bi 6s": 0.019}, "conduction": {"O 2s": 0.118, "O 2p": 0.078, "Al 3p": 0.024, "La 5s": 0.01, "La 6s": 0.036, "La 5d": 0.024, "La 4f": 0.03, "Bi 6s": 0.019, "Bi 6p": 0.659}}, "gap_eV": {"r²SCAN": 4.147, "HSE06": 4.893, "dielectric-dependent hybrid": 5.235, "that hybrid with spin–orbit coupling": 4.585}, "structure_before_relaxing_A": {"symbols": ["O", "O", "O", "O", "O", "O", "O", "O", "O", "O", "O", "O", "Al", "Al", "Al", "Al", "La", "Bi", "La", "Bi"], "cell": [[5.501, 0.0, 0.0], [0.0, 5.501, 0.0], [0.0, 0.0, 7.45456]], "positions": [[1.237725, 1.512775, -0.186352], [3.988225, 1.237725, 0.186352], [1.512775, 4.263275, -0.186352], [4.263275, 3.988225, 0.186352], [0.275067, 0.0, 1.86364], [2.475433, 2.7505, 1.86364], [1.512775, 1.237725, 3.913632], [4.263275, 1.512775, 3.540927], [1.237725, 3.988225, 3.913632], [3.988225, 4.263275, 3.540927], [-0.275067, 0.0, 5.59092], [3.025567, 2.7505, 5.59092], [0.0, 0.0, 0.0], [2.7505, 2.7505, 0.0], [0.0, 0.0, 3.72728], [2.7505, 2.7505, 3.72728], [2.7505, 0.0, 1.86364], [0.0, 2.7505, 1.86364], [2.7505, 0.0, 5.59092], [0.0, 2.7505, 5.59092]]}, "structure_after_relaxing_A": {"symbols": ["O", "O", "O", "O", "O", "O", "O", "O", "O", "O", "O", "O", "Al", "Al", "Al", "Al", "La", "Bi", "La", "Bi"], "cell": [[5.501, 0.0, 0.0], [0.0, 5.501, 0.0], [0.0, 3.4e-05, 7.448444]], "positions": [[1.394649, 1.361379, 7.250833], [4.106339, 1.36139, 0.197581], [1.394661, 4.139644, 7.250863], [4.106351, 4.139655, 0.197612], [0.252346, 8e-06, 1.862111], [2.681334, 2.750508, 1.862111], [1.394661, 1.361407, 3.921803], [4.106351, 1.361362, 3.52661], [1.394649, 4.139672, 3.921834], [4.106339, 4.139627, 3.526641], [5.248654, 2.5e-05, 5.586333], [2.819666, 2.750525, 5.586333], [0.0, -0.0, 0.0], [2.7505, 2.7505, -0.0], [0.0, 1.7e-05, 3.724222], [2.7505, 2.750517, 3.724222], [2.665682, 8e-06, 1.862111], [-0.404943, 2.750508, 1.862111], [2.835318, 2.5e-05, 5.586333], [0.404943, 2.750525, 5.586333]]}}, {"material": "LaAl₀.₇₅Lu₀.₂₅O₃", "is_an_ordered_model_of_an_alloy": true, "strains_along_the_cell_vectors_in_the_plane_percent": [0.0, 0.0], "principal_strains_in_the_plane_percent": [0.0, 0.0], "strain_along_the_growth_percent": 0.7, "mean_bonds_A": {"Al–O": 1.929, "Lu–O": 2.137}, "warning": "The check against measurements took every spin–orbit shift from r²SCAN, so it doesn't test this layer's valence edge's, which is the hybrid's own.", "spin_orbit_shift_of_the_valence_edge": {"method": "the dielectric-dependent hybrid, in the DFT code's", "k_mesh": [4, 4, 2], "eV": 0.023}, "mean_B_O_B_angles_degrees": {"in the plane": 159.6, "across the plane": 162.0}, "electronic_permittivity_r2scan": 4.43, "share_of_exact_exchange": 0.226, "orbitals_of_the_edges_r2scan": {"valence": {"O 2p": 0.755, "Lu 4f": 0.223, "La 5p": 0.005, "La 5d": 0.006, "La 4f": 0.006}, "conduction": {"O 2s": 0.037, "O 2p": 0.056, "Lu 5d": 0.006, "La 5d": 0.65, "La 4f": 0.25}}, "gap_eV": {"r²SCAN": 4.394, "HSE06": 5.626, "dielectric-dependent hybrid": 6.15, "that hybrid with spin–orbit coupling": 6.131}, "structure_before_relaxing_A": {"symbols": ["O", "O", "O", "O", "O", "O", "O", "O", "O", "O", "O", "O", "Al", "Al", "Al", "Lu", "La", "La", "La", "La"], "cell": [[5.501, 0.0, 0.0], [0.0, 5.501, 0.0], [0.0, 0.0, 7.779]], "positions": [[1.237725, 1.512775, -0.19449], [3.988225, 1.237725, 0.19449], [1.512775, 4.263275, -0.19449], [4.263275, 3.988225, 0.19449], [0.275029, 0.0, 1.94475], [2.475471, 2.7505, 1.94475], [1.237725, 1.512775, 4.08399], [3.988225, 1.237725, 3.69501], [1.512775, 4.263275, 4.08399], [4.263275, 3.988225, 3.69501], [-0.275029, 0.0, 5.83425], [3.025529, 2.7505, 5.83425], [0.0, 0.0, 0.0], [2.7505, 2.7505, 0.0], [0.0, 0.0, 3.8895], [2.7505, 2.7505, 3.8895], [2.7505, 0.0, 1.94475], [0.0, 2.7505, 1.94475], [2.7505, 0.0, 5.83425], [0.0, 2.7505, 5.83425]]}, "structure_after_relaxing_A": {"symbols": ["O", "O", "O", "O", "O", "O", "O", "O", "O", "O", "O", "O", "Al", "Al", "Al", "Lu", "La", "La", "La", "La"], "cell": [[5.501, 0.0, 0.0], [0.0, 5.501, 0.0], [0.000551, 0.065824, 7.833413]], "positions": [[1.406301, 1.397104, 7.592424], [4.169378, 1.404914, 0.1861], [1.332173, 4.16191, 7.647313], [4.09525, 4.16972, 0.240989], [0.312573, 0.083498, 1.905916], [2.455198, 2.733242, 1.805812], [0.970793, 1.617307, 4.143469], [3.927477, 1.010223, 3.70399], [1.574074, 4.556601, 4.129422], [4.530758, 3.949518, 3.689944], [5.188978, -0.017674, 5.927496], [3.046353, 2.833582, 6.027601], [-0.0, -0.0, 0.0], [2.7505, 2.7505, 0.0], [0.000276, 0.032912, 3.916706], [2.750776, 2.783412, 3.916706], [2.749244, -0.015282, 1.873392], [-0.000256, 2.698928, 1.875456], [2.752307, 0.081106, 5.96002], [0.000807, 2.867896, 5.957957]]}}], "superlattice": {"thicknesses_A": {"La₀.₅Bi₀.₅AlO₃": 20.5, "LaAl₀.₇₅Lu₀.₂₅O₃": 25.5}, "atoms_held": [1, 3, 6, 8, 11, 14, 17, 20, 23, 26, 29, 31, 34, 36, 39, 42, 45, 48, 51, 53, 56, 59, 63, 66, 70, 73, 76, 79, 82, 85, 89, 92, 95, 98, 102, 105, 108, 111, 115, 118], "structure_before_relaxing_A": {"symbols": ["O", "O", "O", "O", "O", "O", "O", "O", "O", "O", "O", "O", "O", "O", "O", "O", "O", "O", "O", "O", "O", "O", "O", "O", "O", "O", "O", "O", "O", "O", "O", "O", "O", "Al", "Al", "Al", "Al", "Al", "Al", "Al", "Al", "Al", "Al", "Al", "La", "La", "La", "Bi", "Bi", "Bi", "La", "La", "Bi", "Bi", "Bi", "O", "O", "O", "O", "O", "O", "O", "O", "O", "O", "O", "O", "O", "O", "O", "O", "O", "O", "O", "O", "O", "O", "O", "O", "O", "O", "O", "O", "O", "O", "O", "O", "O", "O", "O", "O", "O", "O", "O", "Al", "Al", "Al", "Al", "Al", "Al", "Al", "Al", "Al", "Al", "Lu", "Lu", "Lu", "La", "La", "La", "La", "La", "La", "La", "La", "La", "La", "La", "La", "La"], "cell": [[5.501, 0.0, 0.0], [0.0, 5.501, 0.0], [0.001791, 0.214021, 45.941813]], "positions": [[1.39644, 1.575367, 45.744202], [1.394649, 1.361379, 7.250833], [1.394649, 1.361413, 14.699277], [4.106339, 1.361424, 7.646025], [4.106339, 1.361458, 15.094469], [1.396452, 4.353632, 45.744232], [1.394661, 4.139644, 7.250863], [1.394661, 4.139678, 14.699307], [4.106351, 4.139689, 7.646056], [4.106351, 4.139723, 15.0945], [0.252346, 5.501008, 1.862111], [0.252346, 5.501042, 9.310555], [0.252346, 5.501076, 16.758999], [2.681334, 2.750508, 1.862111], [2.681334, 2.750542, 9.310555], [2.681334, 2.750576, 16.758999], [1.394661, 1.361407, 3.921803], [1.394661, 1.361441, 11.370247], [1.394661, 1.361475, 18.818691], [4.106351, 1.361362, 3.52661], [4.106351, 1.361396, 10.975054], [4.106351, 1.36143, 18.423498], [1.394649, 4.139672, 3.921834], [1.394649, 4.139706, 11.370278], [1.394649, 4.13974, 18.818722], [4.106339, 4.139627, 3.526641], [4.106339, 4.139661, 10.975085], [4.106339, 4.139695, 18.423529], [5.248654, 5.501025, 5.586333], [5.248654, 5.501059, 13.034777], [2.819666, 2.750525, 5.586333], [2.819666, 2.750559, 13.034777], [2.819666, 2.750593, 20.483221], [0.0, 0.0, -0.0], [5.501, 5.501034, 7.448444], [5.501, 5.501068, 14.896888], [2.7505, 2.750534, 7.448444], [2.7505, 2.750568, 14.896888], [5.501, 5.501017, 3.724222], [5.501, 5.501051, 11.172666], [5.501, 5.501085, 18.62111], [2.7505, 2.750517, 3.724222], [2.7505, 2.750551, 11.172666], [2.7505, 2.750585, 18.62111], [2.665682, 5.501008, 1.862111], [2.665682, 5.501042, 9.310555], [2.665682, 5.501076, 16.758999], [5.096057, 2.750508, 1.862111], [5.096057, 2.750542, 9.310555], [5.096057, 2.750576, 16.758999], [2.835318, 5.501025, 5.586333], [2.835318, 5.501059, 13.034777], [0.404943, 2.750525, 5.586333], [0.404943, 2.750559, 13.034777], [0.404943, 2.750593, 20.483221], [1.405888, 1.347829, 22.200585], [1.406439, 1.413653, 30.033998], [1.40699, 1.479477, 37.867411], [4.169516, 1.421463, 22.627674], [4.170067, 1.487287, 30.461087], [4.170618, 1.553111, 38.2945], [4.169378, 1.404914, 0.1861], [1.33176, 4.112635, 22.255474], [1.332311, 4.178459, 30.088887], [1.332862, 4.244283, 37.9223], [4.095388, 4.186269, 22.682563], [4.095939, 4.252093, 30.515976], [4.09649, 4.317917, 38.349389], [4.09525, 4.16972, 0.240989], [0.312711, 5.601047, 24.34749], [0.313262, 0.165871, 32.180903], [0.313813, 0.231695, 40.014316], [2.455336, 2.749791, 24.247386], [2.455887, 2.815615, 32.080799], [2.456438, 2.881439, 39.914212], [0.970931, 1.633856, 26.585043], [0.971482, 1.69968, 34.418456], [0.972033, 1.765504, 42.251869], [3.927615, 1.026772, 26.145564], [3.928166, 1.092596, 33.978977], [3.928717, 1.15842, 41.81239], [1.574212, 4.57315, 26.570996], [1.574763, 4.638974, 34.404409], [1.575314, 4.704798, 42.237822], [4.530896, 3.966067, 26.131518], [4.531447, 4.031891, 33.964931], [4.531998, 4.097715, 41.798344], [5.188565, 5.434051, 20.535657], [5.189116, 5.499875, 28.36907], [5.189667, 5.565699, 36.202483], [5.190218, 5.631523, 44.035896], [3.046491, 2.850131, 28.469175], [3.047042, 2.915955, 36.302588], [3.047593, 2.981779, 44.136001], [5.501138, 5.517549, 22.441574], [5.501689, 5.583373, 30.274987], [5.50224, 5.649197, 38.1084], [2.750638, 2.767049, 22.441574], [2.751189, 2.832873, 30.274987], [2.75174, 2.898697, 38.1084], [2.7505, 2.7505, 0.0], [5.501414, 5.550461, 26.35828], [5.501965, 5.616285, 34.191693], [5.502516, 5.682109, 42.025106], [2.750914, 2.799961, 26.35828], [2.751465, 2.865785, 34.191693], [2.752016, 2.931609, 42.025106], [2.749382, 5.502267, 24.314966], [2.749933, 5.568091, 32.148379], [2.750484, 5.633915, 39.981792], [5.500882, 2.715477, 24.31703], [5.501433, 2.781301, 32.150443], [5.501984, 2.847125, 39.983856], [2.751894, 5.532831, 20.568181], [2.752445, 5.598655, 28.401594], [2.752996, 5.664479, 36.235007], [2.753547, 0.229303, 44.06842], [5.501945, 2.884445, 28.399531], [0.001496, 2.950269, 36.232944], [0.002047, 3.016093, 44.066357]]}, "structure_after_relaxing_A": {"symbols": ["O", "O", "O", "O", "O", "O", "O", "O", "O", "O", "O", "O", "O", "O", "O", "O", "O", "O", "O", "O", "O", "O", "O", "O", "O", "O", "O", "O", "O", "O", "O", "O", "O", "Al", "Al", "Al", "Al", "Al", "Al", "Al", "Al", "Al", "Al", "Al", "La", "La", "La", "Bi", "Bi", "Bi", "La", "La", "Bi", "Bi", "Bi", "O", "O", "O", "O", "O", "O", "O", "O", "O", "O", "O", "O", "O", "O", "O", "O", "O", "O", "O", "O", "O", "O", "O", "O", "O", "O", "O", "O", "O", "O", "O", "O", "O", "O", "O", "O", "O", "O", "O", "Al", "Al", "Al", "Al", "Al", "Al", "Al", "Al", "Al", "Al", "Lu", "Lu", "Lu", "La", "La", "La", "La", "La", "La", "La", "La", "La", "La", "La", "La", "La"], "cell": [[5.501, 0.0, 0.0], [0.0, 5.501, 0.0], [0.001791, 0.214021, 45.941813]], "positions": [[1.427713, 1.544108, 45.713809], [1.394649, 1.361379, 7.250833], [1.371644, 1.346243, 14.699845], [4.106339, 1.361424, 7.646025], [4.059529, 1.315788, 15.067873], [1.397048, 4.345456, 45.729446], [1.394661, 4.139644, 7.250863], [1.333146, 4.090286, 14.751151], [4.106351, 4.139689, 7.646056], [4.095091, 4.13992, 15.118253], [0.268255, 5.487309, 1.864684], [0.252346, 5.501042, 9.310555], [0.254791, 5.38433, 16.775352], [2.673184, 2.730249, 1.855383], [2.681334, 2.750542, 9.310555], [2.462538, 2.740394, 16.776031], [1.398026, 1.356435, 3.92581], [1.394661, 1.361441, 11.370247], [1.379789, 1.341819, 18.861389], [4.106668, 1.360822, 3.530161], [4.106351, 1.361396, 10.975054], [4.057332, 1.311875, 18.522595], [1.389765, 4.132232, 3.92213], [1.394649, 4.139706, 11.370278], [1.335267, 4.097724, 18.783062], [4.097415, 4.141543, 3.513033], [4.106339, 4.139661, 10.975085], [4.100465, 4.137436, 18.416694], [5.248183, 5.475318, 5.584538], [5.248654, 5.501059, 13.034777], [2.822168, 2.756065, 5.586049], [2.819666, 2.750559, 13.034777], [2.794132, 2.829472, 20.513533], [0.01541, 0.007772, -0.001619], [5.501, 5.501034, 7.448444], [5.47452, 5.570871, 14.873541], [2.7505, 2.750534, 7.448444], [2.839603, 2.732341, 14.929375], [5.504942, 5.515137, 3.72234], [5.501, 5.501051, 11.172666], [5.477515, 5.571802, 18.688147], [2.745288, 2.745536, 3.722908], [2.7505, 2.750551, 11.172666], [2.84436, 2.741128, 18.617019], [2.671208, 5.517973, 1.842318], [2.665682, 5.501042, 9.310555], [2.778774, 5.578272, 16.782186], [5.100622, 2.790797, 1.876176], [5.096057, 2.750542, 9.310555], [5.60277, 3.126428, 16.76745], [2.834567, 5.510152, 5.582185], [2.835318, 5.501059, 13.034777], [0.402601, 2.783529, 5.589286], [0.404943, 2.750559, 13.034777], [0.425247, 2.815787, 20.5012], [1.392626, 1.352273, 22.169133], [1.406439, 1.413653, 30.033998], [1.408872, 1.478167, 37.868574], [4.112524, 1.379912, 22.567964], [4.170067, 1.487287, 30.461087], [4.172892, 1.556665, 38.294527], [4.178924, 1.395007, 0.176233], [1.31948, 4.100269, 22.248979], [1.332311, 4.178459, 30.088887], [1.331737, 4.244117, 37.923033], [4.071184, 4.180354, 22.643789], [4.095939, 4.252093, 30.515976], [4.095124, 4.320326, 38.350016], [4.129119, 4.141974, 0.213872], [0.297329, 5.612698, 24.305044], [0.313262, 0.165871, 32.180903], [0.311535, 0.232605, 40.014935], [2.47093, 2.734307, 24.21274], [2.455887, 2.815615, 32.080799], [2.455917, 2.882272, 39.914766], [0.96874, 1.631686, 26.560373], [0.971482, 1.69968, 34.418456], [0.968498, 1.771836, 42.257491], [3.918733, 1.011866, 26.140382], [3.928166, 1.092596, 33.978977], [3.929611, 1.161844, 41.806135], [1.575901, 4.572521, 26.545701], [1.574763, 4.638974, 34.404409], [1.581202, 4.713678, 42.225598], [4.539732, 3.956462, 26.090135], [4.531447, 4.031891, 33.964931], [4.532873, 4.100643, 41.813229], [5.252932, 5.418667, 20.532776], [5.190215, 5.492311, 28.359174], [5.189667, 5.565699, 36.202483], [5.20144, 5.638701, 44.039648], [3.044857, 2.85212, 28.456632], [3.047042, 2.915955, 36.302588], [3.042917, 2.960086, 44.137349], [5.492517, 5.514027, 22.399698], [5.501689, 5.583373, 30.274987], [5.501675, 5.650449, 38.108539], [2.817429, 2.759616, 22.393071], [2.751189, 2.832873, 30.274987], [2.751404, 2.899681, 38.108702], [2.682886, 2.750552, 0.002871], [5.499186, 5.546967, 26.336795], [5.501965, 5.616285, 34.191693], [5.504241, 5.68644, 42.023742], [2.754917, 2.796533, 26.332701], [2.751465, 2.865785, 34.191693], [2.749883, 2.934789, 42.026788], [2.753292, 5.499629, 24.301102], [2.749933, 5.568091, 32.148379], [2.748416, 5.636825, 39.977463], [5.511775, 2.71217, 24.249178], [5.501433, 2.781301, 32.150443], [5.49983, 2.850028, 39.989803], [2.837352, 5.521221, 20.535094], [2.749373, 5.596818, 28.391721], [2.752996, 5.664479, 36.235007], [2.754435, 0.238267, 44.043268], [5.505084, 2.882302, 28.382943], [0.001496, 2.950269, 36.232944], [-0.007365, 3.017651, 44.092002]]}}, "run_times": ["r²SCAN relaxation of a strained layer in the DFT code, 4 runs (20 atoms): 33 to 70 s each on 16 vCPUs (AMD EPYC, Intel Xeon).", "r²SCAN bands and permittivity of a strained layer in the DFT code, 2 runs (20 atoms): 110 to 153 s each on 16 vCPUs (Intel Xeon).", "r²SCAN, HSE06, dielectric-dependent hybrid and spin–orbit levels of a strained layer in the DFT code, 2 runs (20 atoms): 81 to 200 s each on 16 vCPUs (AMD EPYC).", "r²SCAN relaxation of the superlattice (120 atoms): 446 s on 16 vCPUs (Intel Xeon).", "r²SCAN levels of a strained layer in the DFT code, without and with spin–orbit coupling (20 atoms): 8 s on 32 vCPUs (AMD EPYC).", "dielectric-dependent hybrid levels of a strained layer in the DFT code, without and with spin–orbit coupling (20 atoms): 96 s on 32 vCPUs (AMD EPYC)."]}